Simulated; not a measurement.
{"formula": "SrIr4P3", "space_group": "P4/mmm", "property": "Mössbauer parameters", "of": {"nucleus": "193Ir"}, "method": {"name": "r²SCAN", "program": "dft", "known_error": "These runs use's own PAW data, which differ from the ground state's."}, "notes": ["Spin–orbit coupling is left out, which can move the gradients at and beside Ir. In our tests it moved some heavy elements' by next to nothing, and Bi's in Bi₂Se₃ by over half."], "values": {"sites": {"Ir": {"isomer_shift_mm_per_s": -0.66, "quadrupole_splitting_mm_per_s": -1.2, "Vzz_1e21_V_per_m2": -7.4, "asymmetry": 0.56, "Vzz_axis": "at right angles to c"}}}, "structure": {"cell": {"a": 3.946, "c": 8.693}, "sites": [["Sr", "1a", 0, 0, 0], ["Ir", "4i", 0, 0.5, 0.3354], ["P", "1b", 0, 0, 0.5], ["P", "2h", 0.5, 0.5, 0.1943]], "relaxed_in": "r²SCAN", "starting_structure": "a calculated one from the Alexandria database"}, "ground_state": {"method": "r²SCAN", "program": "dft", "energy_above_hull_meV_per_atom": 60, "magnetic_order": "none"}, "notes_on_the_results": {"notes": ["The parameters are for atoms at rest. Velocities are for the γ ray of 73 keV. The splitting has the sign of eQVzz, for the ground level's tabulated quadrupole moment Q of +751 mb (Stone, IAEA, INDC(NDS)-0833, 2021).", "By Löwdin's projections in the DFT code, Ir's d orbitals hold 8.09 electrons, and dxy + dx²−y² − (dxz + dyz)/2 − dz² is +0.08, with z along the axis of Vzz. These counts move charge from anions to cations, so they compare only between sites with like neighbours, and to about 0.03 electron. A positive imbalance makes Vzz more positive, but uneven p orbitals, which aren't counted, often outweigh it.", "The isomer shift is against Ir metal, from the density at the nucleus by a straight line that is fitted to the measured shifts of 7 sites. So few sites make the known error itself unsure, and five of them are complex ions, which we calculated in salts of our own choice."]}, "run_times": {"this_property": ["r²SCAN single point with electric field gradients (8 atoms, 2,904 k-points): 88 s on 4 vCPUs (Intel Xeon).", "r²SCAN single point with electric field gradients on a coarser k-mesh as a check (8 atoms, 1,280 k-points): 19 s on 4 vCPUs (Intel Xeon).", "r²SCAN single point (8 atoms, 648 k-points): 11 s on 4 vCPUs (AMD EPYC).", "Together these used 7.9 vCPU-minutes."]}}